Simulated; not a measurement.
{"material": "amorphous SiO₂/largely crystalline HfO₂ with an oxide layer of 75% B and 25% Hg", "family": "dipole layers between amorphous silica and largely crystalline hafnia", "design": {"dopant": "Hg", "codopant": "B", "share": 75}, "added_cations_1e14_per_cm2": {"B": 5.44, "Hg": 1.81}, "method": "Learned potentials made this structure. NEP89 quenched the two films, and PET-MAD relaxed them, and then, with every mass set to 25 u, melted the middle of the stack at 5000 K, held it at 3200 K for 4.5 ps, cooled it to 1400 K in 9 ps and then to 100 K, and relaxed it. r²SCAN at 500 eV (PAW, Γ point, dipole correction) then relaxed it for up to 12 steps, towards 0.12 eV/Å. Atoms tagged 0 stayed where the potentials put them, and those tagged 2 moved as one body. The undoped stacks' and crystalline oxides' values were calculated beforehand in the DFT code, with the same PAW files. A threshold shift is the vacuum step of a blank, which is the same stack with a layer of HfO₂, less this stack's.", "check_against_measurements": "This method missed its check: for six elements, differences between mean shifts were 0.32 V off, where 0.25 was allowed and predicting no change gives 0.44. That supports a large change's direction, and not its size. The other quantities are unchecked. No measured shift was compared for B. No measured shift was compared for Hg.", "limits": "There is no silicon channel, gate metal or fixed charge, and the layer was put at the interface by hand. The potentials have no explicit long-range electrostatics. PET-MAD's energies favour large dipoles more than r²SCAN's do, so it probably exaggerates differences between layers. The slab's free faces can set its gap. The melt's height is fixed by an assumed volume for each oxide, which the added thickness mostly repeats.", "note": "This is one small glass. Its step scatters from glass to glass by 0.6 to 1.2 V, depending on the layer, so only the mean of many is a prediction. A state's shares are as the DFT code divides it among the atoms, and another division would give other shares.", "zero_of_the_shifts": "The blank only adds HfO₂ to HfO₂, which should shift nothing, yet its vacuum step lies 0.26 ± 0.05 V from that of the stack with no layer, for an unknown cause. So the zero of these shifts is unsure by about that much, and those from the blank were mostly more negative than the measured ones.", "threshold_shift_of_all_cells_V": {"mean": -0.563, "standard_error": 0.1, "cells": 96, "mean_from_the_stack_with_no_layer": -0.303}, "r2SCAN": {"vacuum_step_hafnia_less_silica_eV": -0.521, "slab_gap_eV": 1.408, "highest_filled_state_shares": {"O": 0.95, "Si": 0.0, "Hf": 0.03, "Hg": 0.0, "B": 0.02}, "lowest_empty_state_shares": {"O": 0.48, "Si": 0.02, "Hf": 0.02, "Hg": 0.47, "B": 0.01}, "threshold_shift_V": -1.407, "largest_force_left_eV_per_angstrom": 1.843, "dopants": {"B": {"effective_coordination_number": 3.06, "oxygen_bond_angstrom": 1.395, "share_of_its_oxygens_on_Si": 0.47, "share_of_its_oxygens_on_Hf": 0.35}, "Hg": {"effective_coordination_number": 3.07, "oxygen_bond_angstrom": 2.235, "share_of_its_oxygens_on_Si": 0.33, "share_of_its_oxygens_on_Hf": 0.67}}, "Si_O_Si_bridges": 42, "oxygens_on_one_Si": 12, "O_O_bonds": 0}, "structure_from_the_learned_potentials": {"cell_angstrom": [10.5, 10.5, 29.0], "elements": "O O O O Si O O Si Si Si O O Si O O O O Si Si O O O O O Si Si O Si O O O O O Si Si Si O Si Si Si Si O O O O O O Si O O O O O O O O O O Si Si Si O O Si O O Si O O O Si O O O O O Hf O O Hf O O O O Hf O O O O O O O Hf O Hf O Hf O O Hf O O Hf Hf Hf Hf O Hf Hf O O Hf O O Hf O O O O O O Hf Hf O Hf O O O O O Hf Hf Hf O O Hf O Hf O O Hf O O O O Hg B B O B O O O B B O O O O B Hg O O", "tags": "1011010000011000100100010110010101111111100011011001010111101110100100012111122221221221111122111222111211122112121221212111211212122222122112221111111111111111111", "positions_angstrom": [[2.819, 7.597, 9.826], [8.428, 9.501, 7.494], [1.338, 2.453, 9.606], [8.242, 5.156, 12.729], [6.46, 1.243, 6.017], [6.463, 4.753, 16.417], [7.334, 5.438, 5.734], [0.918, 10.482, 6.531], [5.293, 10.36, 8.262], [8.407, 6.592, 6.193], [3.147, 2.494, 6.1], [4.627, 5.971, 17.372], [6.695, 8.204, 11.185], [2.041, 4.934, 6.07], [6.105, 4.55, 7.984], [6.341, 0.931, 7.61], [5.482, 0.047, 9.817], [0.314, 2.493, 8.344], [7.405, 8.448, 8.189], [1.382, 10.368, 10.097], [0.814, 1.424, 7.254], [8.409, 8.034, 5.362], [5.873, 8.886, 7.801], [4.707, 5.107, 10.29], [0.693, 5.272, 6.938], [3.562, 1.995, 12.533], [3.54, 3.459, 11.858], [3.574, 0.929, 6.146], [9.287, 2.164, 8.737], [5.328, 2.679, 9.6], [3.861, 0.274, 7.621], [2.185, 1.353, 12.004], [2.281, 0.068, 5.633], [0.306, 9.498, 9.263], [3.74, 8.092, 11.083], [7.557, 3.538, 16.226], [4.516, 5.575, 13.016], [1.375, 6.855, 9.629], [8.994, 1.254, 10.086], [3.266, 6.504, 13.603], [1.179, 1.319, 10.777], [7.872, 6.982, 7.685], [10.147, 10.115, 5.583], [5.003, 0.852, 5.347], [6.25, 9.638, 11.846], [0.21, 7.983, 9.778], [0.218, 3.897, 7.603], [6.098, 2.27, 10.964], [1.829, 5.742, 13.445], [9.927, 5.966, 6.167], [1.153, 6.205, 8.166], [5.255, 7.523, 10.868], [7.592, 0.254, 5.357], [5.002, 1.256, 11.808], [3.555, 4.084, 8.111], [7.543, 1.608, 10.701], [3.097, 7.657, 12.479], [6.108, 3.603, 11.894], [0.648, 5.689, 12.351], [6.264, 4.364, 6.352], [4.752, 4.536, 11.826], [9.385, 10.243, 9.618], [1.213, 5.779, 10.821], [4.898, 4.13, 9.024], [10.122, 1.519, 11.246], [6.743, 2.852, 5.902], [3.355, 4.049, 6.485], [8.698, 2.9, 13.376], [0.94, 9.397, 7.735], [4.732, 4.597, 5.797], [8.635, 9.6, 5.884], [7.499, 8.371, 9.795], [4.496, 9.483, 21.837], [2.221, 9.333, 18.372], [8.095, 0.704, 20.028], [3.286, 4.491, 19.986], [2.864, 2.535, 15.892], [7.265, 0.737, 23.597], [1.967, 9.481, 21.631], [0.725, 2.483, 23.219], [7.264, 7.739, 23.609], [2.389, 1.808, 17.751], [7.264, 4.232, 23.603], [4.821, 4.237, 23.646], [7.092, 9.366, 19.364], [4.821, 7.731, 23.648], [4.5, 2.485, 21.832], [0.372, 0.808, 19.548], [1.244, 0.915, 15.198], [8.53, 4.065, 20.093], [10.448, 4.246, 12.562], [0.572, 7.513, 20.025], [5.97, 2.484, 23.226], [9.743, 9.483, 21.84], [0.101, 5.198, 16.779], [0.826, 4.171, 18.85], [7.131, 2.529, 19.594], [4.823, 0.736, 23.648], [7.216, 5.992, 21.648], [5.968, 9.483, 23.229], [6.249, 7.307, 19.315], [1.339, 3.8, 15.893], [0.448, 9.275, 19.178], [0.72, 5.984, 23.222], [4.767, 5.912, 19.367], [1.567, 2.319, 19.499], [9.19, 5.833, 18.079], [3.382, 7.734, 22.117], [5.964, 5.984, 23.229], [3.2, 1.003, 20.05], [10.18, 8.688, 17.475], [8.629, 7.735, 22.13], [8.506, 7.989, 19.974], [7.214, 9.485, 21.644], [7.89, 5.96, 19.454], [4.499, 5.986, 21.829], [10.077, 4.237, 23.65], [7.024, 2.26, 15.37], [2.018, 7.737, 23.595], [4.65, 9.013, 17.659], [9.745, 5.987, 21.836], [1.65, 5.965, 19.534], [3.744, 0.242, 18.267], [5.763, 0.933, 18.889], [3.385, 4.235, 22.114], [3.357, 7.241, 19.904], [7.504, 9.891, 17.557], [1.971, 2.486, 21.631], [1.851, 6.46, 17.589], [2.018, 4.231, 23.588], [3.183, 7.894, 16.872], [3.387, 0.734, 22.114], [8.633, 4.236, 22.129], [10.078, 0.735, 23.648], [9.747, 2.487, 21.836], [0.723, 9.481, 23.221], [10.384, 6.962, 15.8], [8.635, 0.735, 22.126], [2.018, 0.732, 23.585], [3.576, 7.03, 15.059], [6.453, 0.924, 16.796], [1.969, 5.99, 21.635], [10.076, 7.732, 23.653], [7.22, 2.49, 21.642], [7.627, 7.378, 12.209], [6.415, 9.733, 14.459], [5.118, 10.289, 11.17], [10.345, 8.266, 16.181], [9.028, 4.113, 15.967], [5.089, 4.871, 16.621], [6.208, 4.486, 19.39], [3.646, 1.989, 14.084], [0.051, 9.314, 15.244], [1.222, 10.029, 15.411], [9.114, 4.081, 12.91], [9.942, 6.801, 12.47], [4.498, 1.11, 16.559], [7.563, 2.61, 17.65], [2.358, 9.4, 15.794], [8.615, 6.445, 12.47], [10.154, 1.908, 14.363], [4.226, 3.936, 16.214], [3.864, 9.691, 11.263]]}, "structure_after_r2SCAN": {"cell_angstrom": [10.5, 10.5, 29.0], "elements": "O O O O Si O O Si Si Si O O Si O O O O Si Si O O O O O Si Si O Si O O O O O Si Si Si O Si Si Si Si O O O O O O Si O O O O O O O O O O Si Si Si O O Si O O Si O O O Si O O O O O Hf O O Hf O O O O Hf O O O O O O O Hf O Hf O Hf O O Hf O O Hf Hf Hf Hf O Hf Hf O O Hf O O Hf O O O O O O Hf Hf O Hf O O O O O Hf Hf Hf O O Hf O Hf O O Hf O O O O Hg B B O B O O O B B O O O O B Hg O O", "tags": "1011010000011000100100010110010101111111100011011001010111101110100100012111122221221221111122111222111211122112121221212111211212122222122112221111111111111111111", "positions_angstrom": [[2.722, 7.556, 10.106], [8.428, 9.501, 7.494], [1.358, 2.472, 9.582], [8.304, 5.004, 12.764], [6.46, 1.243, 6.017], [6.515, 4.386, 16.424], [7.334, 5.438, 5.734], [0.918, 10.482, 6.531], [5.293, 10.36, 8.262], [8.407, 6.592, 6.193], [3.147, 2.494, 6.1], [4.484, 5.436, 17.369], [6.692, 8.159, 11.206], [2.041, 4.934, 6.07], [6.105, 4.55, 7.984], [6.341, 0.931, 7.61], [5.512, 0.036, 9.808], [0.314, 2.493, 8.344], [7.405, 8.448, 8.189], [1.385, 10.356, 10.073], [0.814, 1.424, 7.254], [8.409, 8.034, 5.362], [5.873, 8.886, 7.801], [4.674, 5.08, 10.316], [0.693, 5.272, 6.938], [3.601, 1.956, 12.477], [3.586, 3.494, 12.054], [3.574, 0.929, 6.146], [9.287, 2.164, 8.737], [5.347, 2.689, 9.604], [3.861, 0.274, 7.621], [2.218, 1.383, 11.928], [2.281, 0.068, 5.633], [0.286, 9.486, 9.259], [3.746, 8.14, 11.222], [7.56, 3.134, 16.083], [4.572, 5.647, 13.056], [1.313, 6.821, 9.665], [9.001, 1.253, 10.08], [3.357, 6.557, 13.775], [1.186, 1.323, 10.73], [7.872, 6.982, 7.685], [10.147, 10.115, 5.583], [5.003, 0.852, 5.347], [6.217, 9.605, 11.856], [0.168, 7.972, 9.772], [0.218, 3.897, 7.603], [6.135, 2.313, 10.968], [1.91, 5.936, 13.39], [9.927, 5.966, 6.167], [1.153, 6.205, 8.166], [5.212, 7.525, 10.901], [7.592, 0.254, 5.357], [5.062, 1.287, 11.785], [3.555, 4.084, 8.111], [7.556, 1.636, 10.685], [3.406, 7.948, 12.859], [6.134, 3.649, 11.888], [0.64, 5.709, 12.406], [6.264, 4.364, 6.352], [4.779, 4.577, 11.873], [9.369, 10.237, 9.615], [1.086, 5.727, 10.825], [4.898, 4.13, 9.024], [10.145, 1.517, 11.211], [6.743, 2.852, 5.902], [3.355, 4.049, 6.485], [8.835, 2.68, 13.228], [0.94, 9.397, 7.735], [4.732, 4.597, 5.797], [8.635, 9.6, 5.884], [7.47, 8.358, 9.805], [4.214, 8.846, 21.636], [2.323, 8.67, 18.54], [7.693, 0.009, 19.8], [2.97, 3.755, 19.875], [2.82, 2.211, 15.759], [6.983, 0.1, 23.396], [1.685, 8.844, 21.43], [0.443, 1.846, 23.018], [6.982, 7.102, 23.407], [2.505, 1.408, 17.556], [6.982, 3.595, 23.402], [4.539, 3.6, 23.444], [6.803, 8.624, 19.002], [4.539, 7.094, 23.447], [4.218, 1.848, 21.631], [0.272, 0.275, 19.306], [1.362, 0.481, 15.251], [8.35, 3.488, 19.914], [10.585, 4.228, 12.728], [0.348, 6.86, 19.834], [5.688, 1.847, 23.024], [9.461, 8.846, 21.639], [0.005, 4.738, 16.584], [0.683, 3.613, 18.487], [7.033, 1.857, 19.399], [4.541, 0.099, 23.447], [6.934, 5.355, 21.447], [5.686, 8.846, 23.028], [6.075, 6.466, 19.14], [1.312, 3.384, 15.601], [0.546, 8.768, 19.312], [0.438, 5.347, 23.02], [4.636, 5.087, 19.419], [1.478, 1.815, 19.31], [9.127, 5.243, 17.858], [3.1, 7.096, 21.916], [5.682, 5.347, 23.028], [3.032, 0.405, 19.835], [10.216, 8.243, 17.544], [8.347, 7.098, 21.929], [8.184, 7.298, 19.791], [6.932, 8.848, 21.443], [7.762, 5.313, 19.237], [4.217, 5.349, 21.628], [9.795, 3.6, 23.449], [6.932, 1.9, 15.206], [1.736, 7.1, 23.394], [4.873, 8.563, 18.265], [9.463, 5.35, 21.635], [1.401, 5.364, 19.36], [3.643, -0.251, 18.073], [5.502, 0.85, 18.396], [3.103, 3.598, 21.912], [3.179, 6.538, 19.572], [7.232, 9.324, 17.232], [1.689, 1.849, 21.43], [1.782, 5.998, 17.442], [1.736, 3.594, 23.387], [3.328, 7.196, 17.35], [3.105, 0.097, 21.913], [8.351, 3.599, 21.927], [9.796, 0.098, 23.447], [9.465, 1.85, 21.635], [0.441, 8.844, 23.02], [10.236, 6.528, 15.809], [8.353, 0.098, 21.924], [1.736, 0.095, 23.384], [3.591, 6.929, 15.309], [6.493, 0.567, 16.643], [1.687, 5.353, 21.434], [9.794, 7.095, 23.451], [6.938, 1.852, 21.441], [7.544, 7.184, 12.165], [3.97, 9.548, 14.432], [5.159, 10.296, 11.131], [10.445, 7.794, 16.282], [9.034, 3.653, 15.683], [5.142, 4.358, 16.659], [5.944, 3.652, 19.203], [3.686, 1.586, 13.981], [0.478, 8.76, 15.389], [1.47, 9.656, 15.646], [9.228, 3.939, 12.939], [9.894, 6.777, 12.543], [4.517, 0.348, 16.099], [7.717, 2.18, 17.48], [2.64, 9.238, 16.296], [8.589, 6.322, 12.508], [10.269, 1.64, 14.33], [4.417, 3.229, 16.402], [3.858, 9.757, 11.263]]}, "run_times": ["melt and quench of 2 cells with the learned potential PET-MAD, 64 runs (163 atoms): 2,008 to 6,392 s each on 4 vCPUs (AMD EPYC, Intel Xeon).", "r²SCAN relaxation, 120 runs (163 atoms): 135 to 1,587 s each on 16 vCPUs (AMD EPYC, Intel Xeon).", "HSE06 single point, 3 runs (163 atoms): 745 to 1,022 s each on 16 vCPUs (Intel Xeon)."]}